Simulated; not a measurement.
{"formula": "Tb2MgGe2", "space_group": "P4/mbm", "property": "Seebeck coefficient against doping and temperature", "of": {"carriers": "holes"}, "method": {"name": "Boltzmann equation at a constant relaxation time, on HSE06's bands without spin–orbit coupling, as our own script fitted them to its levels and r²SCAN's", "program": "Our DFT code and BoltzTraP2 26.3.1", "known_error": "In our tests on five undoped semimetals at 300 K, it had the wrong sign in two, and missed the measured coefficients by 8 to 79 μV/K, while it gave another, Fe₂VAl, a false gap of about 1 eV. In later tests with our DFT code on ScAs and WSi₂, whose bands overlap by over 1 eV, it had the right signs, and missed their small coefficients by up to 7 μV/K. Our only test on a doped crystal whose bands overlap by over 0.1 eV in r²SCAN was Cu₃SbSe₄, which is really a semiconductor, and there it missed measured coefficients by up to 370 μV/K. Those tests were with spin–orbit coupling."}, "notes": ["Each mass is that of one parabolic band with as many holes and the same conductivity or Seebeck coefficient. Those are of the holes alone, and count the undoped crystal's own among them.", "The values without an axis are for grains of all orientations side by side.", "While one sign of carrier conducts, the coefficient depends on how the relaxation time changes with energy, and not on its length. The second set of values has scattering in proportion to the density of states, which in doped crystals missed measurements by more, nearly always falling short, and sometimes had the wrong sign. Among undoped semimetals it had the measured sign in CoSi, NbP, NbAs, TaAs and ScAs, but on r²SCAN's bands not in Fe₂VAl.", "Doping only moves the Fermi level in the static crystal's bands, which is crude at 10²¹ per cm³. Phonon drag and polarons are left out, and whether the crystal can be so doped or so heated isn't calculated.", "The remaining notes are on the crystal's structure and ground state.", "Tb is calculated as trivalent, with its 4f electrons held in the core, so their moment and levels are left out. Its PAW file is pslibrary's, regenerated with an added f projector that was set by agreement with VASP."], "caution": "Some of these results are doubtful; see the notes after them.", "values": {"net_doping_per_cm3": [1e+18, 1e+19, 1e+20, 1e+21], "seebeck_coefficient_microvolt_per_K": {"300 K": [2, 2, 2, 2], "600 K": [4, 4, 4, 2], "900 K": [5, 5, 5, 5]}, "seebeck_coefficient_with_scattering_by_density_of_states_microvolt_per_K": {"300 K": [6, 6, 6, 1], "600 K": [7, 7, 7, 2], "900 K": [6, 6, 6, 2]}, "seebeck_coefficient_by_axis_microvolt_per_K": {"a": {"300 K": [8, 8, 8, 7], "600 K": [15, 15, 15, 13], "900 K": [21, 21, 21, 21]}, "c": {"300 K": [-4, -4, -3, -5], "600 K": [-8, -8, -8, -10], "900 K": [-12, -12, -12, -15]}}, "conductivity_over_relaxation_time_1e18_per_ohm_m_s": {"300 K": [160, 160, 160, 170], "600 K": [160, 160, 160, 170], "900 K": [160, 160, 160, 170]}, "conductivity_over_relaxation_time_by_axis_1e18_per_ohm_m_s": {"a": {"300 K": [120, 120, 120, 140], "600 K": [120, 120, 120, 140], "900 K": [120, 120, 120, 140]}, "c": {"300 K": [240, 240, 240, 230], "600 K": [240, 240, 240, 230], "900 K": [240, 240, 240, 230]}}, "undoped_seebeck_coefficient_microvolt_per_K": {"300 K": 2, "600 K": 4, "900 K": 5}, "undoped_seebeck_coefficient_with_scattering_by_density_of_states_microvolt_per_K": {"300 K": 6, "600 K": 7, "900 K": 6}, "undoped_seebeck_coefficient_by_axis_microvolt_per_K": {"a": {"300 K": 8, "600 K": 15, "900 K": 21}, "c": {"300 K": -4, "600 K": -8, "900 K": -12}}, "undoped_conductivity_over_relaxation_time_1e18_per_ohm_m_s": {"300 K": 160, "600 K": 160, "900 K": 160}, "undoped_conductivity_over_relaxation_time_by_axis_1e18_per_ohm_m_s": {"a": {"300 K": 120, "600 K": 120, "900 K": 120}, "c": {"300 K": 240, "600 K": 240, "900 K": 240}}, "undoped_carriers_of_each_sign_per_cm3": {"300 K": 1e+21, "600 K": 1.1e+21, "900 K": 1.1e+21}, "fermi_level_below_the_valence_band_top_eV": {"300 K": [0.53, 0.53, 0.54, 0.63], "600 K": [0.53, 0.53, 0.54, 0.63], "900 K": [0.53, 0.53, 0.54, 0.63]}, "conductivity_mass_in_electron_masses": {"300 K": [0.34, 0.34, 0.34, 0.4], "600 K": [0.35, 0.35, 0.35, 0.41], "900 K": [0.37, 0.37, 0.37, 0.43]}, "seebeck_mass_in_electron_masses": {"300 K": [0.62, 0.62, 0.64, 0.72], "600 K": [0.63, 0.63, 0.64, 0.7], "900 K": [0.65, 0.65, 0.66, 0.7]}, "highest_power_factor_over_relaxation_time_1e10_W_per_m_K2_s": {"300 K": 0.12, "600 K": 0.21, "900 K": 0.39}, "doping_at_that_power_factor_per_cm3": {"300 K": 5e+20, "600 K": 1e+20, "900 K": 1e+17}, "seebeck_coefficient_at_that_power_factor_microvolt_per_K": {"300 K": 3, "600 K": 4, "900 K": 5}, "overlap_of_these_bands_eV": 1.02}, "structure": {"cell": {"a": 7.272, "c": 4.245}, "sites": [["Tb", "4g", 0.178, 0.678, 0], ["Mg", "2b", 0, 0, 0.5], ["Ge", "4h", 0.3778, 0.8778, 0.5]], "relaxed_in": "r²SCAN", "starting_structure": "a calculated one from the Materials Project"}, "ground_state": {"method": "r²SCAN", "program": "our DFT code", "energy_above_hull_meV_per_atom": 0, "magnetic_order_without_4f_moments": "none"}, "notes_on_the_results": {"notes": ["The bands are r²SCAN's, corrected by a fit to HSE06's own levels at 58 k-points. Near the edges the fit misses a point that is left out of it by about 15 meV, on average.", "The bands have an overlap of 1.02 eV, against an overlap of 0.88 eV in r²SCAN. A narrow gap or an overlap can change much with the method, and these results with it. The 4f electrons of Tb are held in the core. That leaves out their moments, which would scatter the carriers, and their levels, which may lie in the gap and trap them.", "Within 0.3 eV of their top, the valence bands have maxima at a point near k = (0, 0, 0.1) (2 valleys) and at Z (one valley, 0.06 eV lower). Here k is in the reciprocal axes of the conventional cell. Valleys with a barrier of under 15 meV between them count as one.", "These bands leave out spin–orbit coupling, which our DFT code can't give with the PAW files that we made to hold 4f in the core. It would change the coefficient wherever it splits or moves a band's edge. In VASP's r²SCAN, the bands have an overlap of 0.86 eV with it, and an overlap of 0.78 eV without.", "BoltzTraP2 interpolated the bands from 644 k-points that symmetry leaves distinct, and misses further points in and around the overlap by about 5 meV.", "If the real crystal has a gap, even HSE06 may leave it too narrow or closed, since the structure was relaxed without one, which can move the bonds that set it.", "The undoped crystal's own electrons and holes change the coefficient by 10 μV/K or more up to 10²¹ per cm³ at 300 K, up to 10²¹ at 600 K and up to 10²¹ at 900 K, and the second set's often at heavier doping and lower temperature too. Those values hang on the overlap, and on giving electrons and holes the same relaxation time.", "The undoped values hang on the overlap, and the coefficient above all on the assumption that electrons and holes have the same relaxation time.", "The highest power factor is sought among the dopings of 10¹⁷ to 10²¹ per cm³ that give the coefficient the carriers' own sign, and leave the Fermi level within 0.5 eV of the overlap. At 900 K it is still rising at one of those limits. At 300, 600 and 900 K its coefficient is under 100 μV/K in size, so the carriers' own conduction of heat would leave a poor thermoelectric."]}, "run_times": {"this_property": ["Our DFT code, r²SCAN single point with band energies, 4 runs (10 atoms, 216 k-points): from 15 s (bands at 5 k-points) to 38 s (bands at 27 k-points) on 4 vCPUs (Intel Xeon), summing to 1.8 min.", "Our DFT code, r²SCAN single point with band energies, 5 runs (10 atoms, 216 k-points): from 11 s (bands at 125 k-points) to 18 s (bands at 130 k-points) on 16 vCPUs (Intel Xeon), summing to 67 s.", "Gaussian-process model of a hybrid's correction to the bands, 4 runs: 1 to 2 s each on 4 vCPUs (AMD EPYC), summing to 7 s.", "Our DFT code, HSE06 single point with band energies, 3 runs (10 atoms, 45 k-points, light settings): from 2.4 min (bands at 15 k-points) to 5.8 min (bands at 19 k-points) on 16 vCPUs, summing to 11 min.", "BoltzTraP2, band interpolation and Boltzmann transport (10 atoms, 10 bands, 644 irreducible k-points): 12 s on 4 vCPUs (AMD EPYC).", "BoltzTraP2, band interpolation and search for valleys (10 atoms, 10 bands, 644 irreducible k-points): 10 s on 4 vCPUs (AMD EPYC).", "Together these used 3.5 vCPU-hours."]}}